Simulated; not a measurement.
{"property": "core-level binding energies and their shifts (XPS)", "surface": "amorphous Si₃N₄ with 4.3 F and 4.3 NH per nm²", "species": "Hf(NMe2)4 (tetrakis(dimethylamido)hafnium), adsorbed whole. Its Hf is bonded to 1 N of the surface; 1 of its N is bonded to 1 Si of the surface.", "structure_from": "r²SCAN+rVV10 in our DFT code relaxed it, after a search with a learned potential. It's the lowest structure found in which the adsorbate stays whole, and its reactions, which may lead lower, weren't searched for. In that functional it lies at -1.39 eV from the clean slab and the free adsorbate.", "slab": "The slab was cut from a glass that learned NEP potentials quenched from the melt, and that r²SCAN+rVV10 relaxed to zero stress. Its lower part is held, and the cut bonds there are capped with H. The learned PET-MAD-S 1.6 annealed both the glass and the slab's top, and r²SCAN+rVV10 then chose among several forms. Here its cell has 31 Si, 45 N, 42 H, 5 F, Hf and 8 C in all, on 1.16 nm², which makes 0.86 of the added species per nm². This is one patch of 1.2 nm² of one glass, whose sites differ from each other and from other patches'. Its top has tetrahedra that share an edge, which may be unusually reactive. The clean face is metastable, as a rearranged form of a slab of 95 atoms lies about 1.7 eV lower in r²SCAN+rVV10.", "definition": "A binding energy is the energy that takes one electron out of that atom's core shell, with the other electrons relaxed and the nuclei held, as in the main line of an X-ray photoelectron spectrum (XPS). It counts from the clean face's vacuum level, with the substrate's own lines held where they are on the clean face, as spectra are aligned in practice. A measured spectrum counts from the sample's Fermi level, and so lies several eV lower, so it's the distances between the lines here, the substrate's included, that compare with one. A shift is this line less the other, so that a positive one is a higher binding energy. Its initial-state part is the change in the depth of the shell's Kohn–Sham level without a hole, and its final-state part is the rest, which is negative where the hole is better screened. Satellites, multiplets and vibrations are left out.", "method": "Plane-wave PAW DFT in VASP 6.6.1, in r²SCAN, HSE06 and PBEsol, all on that one structure, with a cutoff of 450 eV, real-space projectors, Gaussian smearing of 0.05 eV, the Γ point, and the Coulomb kernel cut off across the vacuum. The PAW files are Si_GW, N_GW, H, F, Hf_sv_GW and C. Each energy is the difference of two self-consistent total energies, with and without the hole (ΔSCF). The hole is spherical and has no spin, and the rest of the core is frozen. The runs have no spin. The electron leaves the slab. Our own classical correction turns the thin slab, with a hole in every cell, into a thick solid with one hole. It treats the hole as a charge in a layered dielectric (after Komsa and Pasquarello, Phys. Rev. Lett. 110, 095505, 2013), whose permittivity is the slab's own answer to a field in r²SCAN. With a hole the bands' fillings are held, with few or no empty bands, so VASP's warnings of too few bands and of their order are expected. The energy is minimised until a step gains under 3 meV, or for at most 16 steps (twice, if those still gain over 30), in PBEsol from the ground state's orbitals, and then in each other functional from the last one's. That aims at the state which grows out of the ground state, though where the hole pulls an empty level down, electrons can drift into it. Charges are Bader's, from critic2, and count the hole's own. They're only a rough guide to a shift, since a hole makes its atom's basin swell, and the border between two atoms of one element moves easily. So a species' gain of Bader electrons overstates what the hole draws from the slab, most of all where its atom is bonded to the surface. A bond here is a distance within about 0.4 Å of the sum of two covalent radii.", "scale": "The calculation gives only differences, so each functional is made to match one measured line of each element, which no shift depends on: Hf 4f7/2 at 14.2 eV from the Fermi level in hafnium (as given by the X-Ray Data Booklet), with HSE06 made to match r²SCAN on HfCl4 gas instead; N 1s at 405.52 eV in NH3 gas (as given by Jana and Herbert, 2023); C 1s at 290.84 eV in CH4 gas (as given by Wang and Chong, 2025); Si 2p3/2 at 107.1 eV in SiH4 gas (our estimate from the 107.3 eV that Ozaki et al., 2016 give for Si 2p, which we take for the doublet's centre). ", "known_errors": "Our lab check was on OH, water and small molecules on oxides, half of them on TiO₂. r²SCAN missed 14 measured shifts between two lines of one element in one sample by 0.30 eV on average, or 11% of their mean size (HSE06 by 0.31 eV and PBEsol by 0.29 eV), and by 1.1 at most, and had the right sign in 14 of the 14 of 0.2 eV or more. It missed 4 distances between lines of unlike elements by 0.34 eV on average, or 0.16% (HSE06 by 0.26 eV and PBEsol by 0.53 eV), and by 0.5 at most. That met our own marks. It had no case like this one, with such a species on this sort of substrate, so these values' errors may be larger. A transition metal's own line in a compound is less sure: r²SCAN missed 6 measured shifts of Ti, Cr, Fe and Co between gases by 0.45 eV on average, or 18% (HSE06 by 0.30 eV). The scale of Hf is set in a metallic crystal, and carries over to other materials less well. On such scales r²SCAN's binding energies of gases were off from measurements by -0.1 to +0.1 eV for Sn, -1.2 to -0.3 eV for Ti, -1.1 to -0.3 eV for Cr, +0.3 to +0.4 eV for Fe and +0.2 to +0.9 eV for Co (at most 0.3%), and no other element was tested. A distance between such a line and another element's has that error too, and shifts between like compounds should be surer. On the molecules by which we chose the PAW files, r²SCAN's shifts differed on average from those of all-electron PySCF, whose whole core relaxes, by 0.04 eV for Hf (2%; 3 molecules; 0.25 eV in the final-state part alone), 0.04 eV for N (1%; 8 molecules; 0.02 eV in the final-state part alone), 0.05 eV for C (1%; 10 molecules; 0.03 eV in the final-state part alone) and 0.18 eV for Si (7%; 6 molecules; 0.11 eV in the final-state part alone). In tests on a few insulators and semiconductors, a line moved by 0.03 eV on average and 0.16 at most with the holes twice as far apart, at the same coverage (21 holes, in PBEsol); by 0.03 eV on average and 0.10 at most with a thicker slab (9 holes, in PBEsol); by 0.01 eV on average and 0.08 at most with a finer k-mesh (15 holes, in PBEsol); by 0.03 eV on average and 0.13 at most with a cutoff of 600 eV and exact projectors (9 holes, in r²SCAN). Between our thin slabs of one compound, the distance of the substrate's own lines from each other varies by up to about 0.4 eV (0.7 in SrTiO₃). No shift of a surface species from a free molecule was checked against measurements, and such a one also has the error of the face's vacuum level. The lines are for this coverage, and include the field of the species in the other cells. In three PBEsol tests outside metals, a quarter of the coverage moved a line by 0.14 to 0.37 eV, or 14 to 27% of the species' change to the vacuum level. A line also depends on its structure: bonds 0.02 Å shorter moved one molecule's Hf 4f by 0.22 eV.", "substrate": {"about": "Its own lines are of a hole on one atom near the clean slab's middle, which is only 5 Å under its outermost atoms, moved by their initial-state shifts to the mean of that element's atoms there.", "binding_energy_eV": {"Si 2p3/2": {"r²SCAN": 107.01, "HSE06": 107.09, "PBEsol": 106.86}, "N 1s": {"r²SCAN": 402.81, "HSE06": 402.91, "PBEsol": 402.93}}, "standard_deviation_of_those_atoms'_levels_in_r²SCAN_eV": {"Si": 0.25, "N": 0.38}, "electronic_permittivity_in_the_slab's_middle_in_r²SCAN": 4.1, "change_of_the_vacuum_level_from_the_clean_face's_in_r²SCAN_eV": -0.69}, "lines": [{"line": "Hf 4f7/2", "atom": "Hf1", "which_is": "Hf in Hf(NMe2)4, bonded to 4 N, and to N of the surface", "atoms_like_it_with_itself": 1, "bond_lengths_ang": {"N": [2.03, 2.04, 2.04, 2.31], "surface N": [2.37]}, "height_over_the_clean_face's_outermost_heavy_atom_ang": 1.6, "binding_energy_eV": {"r²SCAN": 20.72, "HSE06": 20.72, "PBEsol": 20.4}, "shifts": [{"from": "free Hf(NMe2)4's Hf bonded to 4 N", "eV": {"r²SCAN": 0.53, "HSE06": 0.53, "PBEsol": 0.48}, "initial-state_part_in_r²SCAN_eV": 1.4, "final-state_part_in_r²SCAN_eV": -0.87}], "in_r²SCAN": {"bader_charge_without_and_with_the_hole_e": [2.36, 2.35], "species'_gain_of_bader_electrons_with_the_hole": 0.16, "correction_for_the_hole's_images_already_included_eV": 2.92}}, {"line": "N 1s", "atom": "N2", "which_is": "N in Hf(NMe2)4, bonded to 2 C and Hf, and to Si of the surface", "atoms_like_it_with_itself": 1, "bond_lengths_ang": {"C": [1.48, 1.48], "Hf": [2.31], "surface Si": [1.96]}, "height_over_the_clean_face's_outermost_heavy_atom_ang": 0.3, "binding_energy_eV": {"r²SCAN": 403.8, "HSE06": 403.9, "PBEsol": 403.93}, "shifts": [{"from": "the substrate's own line", "eV": {"r²SCAN": 0.99, "HSE06": 0.99, "PBEsol": 1.0}, "initial-state_part_in_r²SCAN_eV": 0.94, "final-state_part_in_r²SCAN_eV": 0.05}, {"from": "free Hf(NMe2)4's N bonded to 2 C and Hf", "eV": {"r²SCAN": 0.85, "HSE06": 0.89, "PBEsol": 0.8}, "initial-state_part_in_r²SCAN_eV": 1.87, "final-state_part_in_r²SCAN_eV": -1.02}], "in_r²SCAN": {"bader_charge_without_and_with_the_hole_e": [-1.42, -1.28], "species'_gain_of_bader_electrons_with_the_hole": 0.16, "correction_for_the_hole's_images_already_included_eV": 2.74}}, {"line": "C 1s", "atom": "C3", "which_is": "C in Hf(NMe2)4, bonded to 3 H and N", "atoms_like_it_with_itself": 8, "bond_lengths_ang": {"H": [1.09, 1.1, 1.1], "N": [1.45]}, "height_over_the_clean_face's_outermost_heavy_atom_ang": 2.3, "binding_energy_eV": {"r²SCAN": 290.81, "HSE06": 290.82, "PBEsol": 290.78}, "shifts": [{"from": "free Hf(NMe2)4's C bonded to 3 H and N (the mean of 8 such atoms, at 290.92 eV in r²SCAN, which lie from 290.85 to 290.98)", "eV": {"r²SCAN": -0.11, "HSE06": -0.12, "PBEsol": -0.11}, "initial-state_part_in_r²SCAN_eV": 0.7, "final-state_part_in_r²SCAN_eV": -0.81}], "in_r²SCAN": {"bader_charge_without_and_with_the_hole_e": [0.34, -0.76], "species'_gain_of_bader_electrons_with_the_hole": 0.09, "range_of_the_like_atoms'_initial-state_shifts_from_this_one_eV": [-0.1, 0.41], "correction_for_the_hole's_images_already_included_eV": 2.95}}, {"line": "N 1s", "atom": "N4", "which_is": "N in Hf(NMe2)4, bonded to 2 C and Hf", "atoms_like_it_with_itself": 3, "bond_lengths_ang": {"C": [1.44, 1.46], "Hf": [2.04]}, "height_over_the_clean_face's_outermost_heavy_atom_ang": 1.9, "binding_energy_eV": {"r²SCAN": 402.86, "HSE06": 402.89, "PBEsol": 403.01}, "shifts": [{"from": "the substrate's own line", "eV": {"r²SCAN": 0.05, "HSE06": -0.02, "PBEsol": 0.07}, "initial-state_part_in_r²SCAN_eV": -0.13, "final-state_part_in_r²SCAN_eV": 0.18}, {"from": "free Hf(NMe2)4's N bonded to 2 C and Hf", "eV": {"r²SCAN": -0.1, "HSE06": -0.12, "PBEsol": -0.12}, "initial-state_part_in_r²SCAN_eV": 0.79, "final-state_part_in_r²SCAN_eV": -0.89}], "in_r²SCAN": {"bader_charge_without_and_with_the_hole_e": [-1.3, -1.21], "species'_gain_of_bader_electrons_with_the_hole": 0.1, "range_of_the_like_atoms'_initial-state_shifts_from_this_one_eV": [-0.02, 0.19], "correction_for_the_hole's_images_already_included_eV": 2.92}}, {"line": "Si 2p3/2", "atom": "Si5", "which_is": "surface Si bonded to 4 N, and to N of the species", "atoms_like_it_with_itself": 1, "bond_lengths_ang": {"N": [1.8, 1.82, 1.82, 1.93], "species N": [1.96]}, "height_over_the_clean_face's_outermost_heavy_atom_ang": -1.4, "binding_energy_eV": {"r²SCAN": 107.13, "HSE06": 107.23, "PBEsol": 106.94}, "shifts": [{"from": "the substrate's own line", "eV": {"r²SCAN": 0.11, "HSE06": 0.14, "PBEsol": 0.08}, "initial-state_part_in_r²SCAN_eV": 0.3, "final-state_part_in_r²SCAN_eV": -0.19}], "in_r²SCAN": {"bader_charge_without_and_with_the_hole_e": [3.04, 2.76], "correction_for_the_hole's_images_already_included_eV": 2.57}}, {"line": "N 1s", "atom": "N6", "which_is": "surface N bonded to H and 2 Si, and to Hf of the species", "atoms_like_it_with_itself": 1, "bond_lengths_ang": {"H": [1.03], "Si": [1.75, 1.82], "species Hf": [2.37]}, "height_over_the_clean_face's_outermost_heavy_atom_ang": -0.7, "binding_energy_eV": {"r²SCAN": 403.06, "HSE06": 403.16, "PBEsol": 403.11}, "shifts": [{"from": "the substrate's own line", "eV": {"r²SCAN": 0.25, "HSE06": 0.25, "PBEsol": 0.18}, "initial-state_part_in_r²SCAN_eV": 0.21, "final-state_part_in_r²SCAN_eV": 0.04}], "in_r²SCAN": {"bader_charge_without_and_with_the_hole_e": [-1.96, -1.59], "correction_for_the_hole's_images_already_included_eV": 2.64}}], "agreement_of_the_functionals": {"shifts_whose_sign_they_agree_on": 5, "shifts_whose_sign_they_disagree_on": 0, "other_shifts_within_0.1_eV_of_zero_in_one_or_more": 3, "their_mean_span": "0.05 eV, or 14% of the shifts' mean size"}, "clean_face's_top_atoms'_binding_energies_in_r²SCAN_eV": ["N bonded to H and 2 Si, 1.8 Å deep: 403.38", "Si bonded to F and 3 N, 2.2 Å deep: 107.42", "Si bonded to F and 3 N, 1.5 Å deep: 107.99", "Si bonded to 4 N, 3.0 Å deep: 107.02", "N bonded to 3 Si, 3.1 Å deep: 402.11", "N bonded to 3 Si, 2.1 Å deep: 403.18"], "structure": {"about": "In Å, with z along the outward normal. The atoms with lines are numbered, and the rest of the species and the slab's nearest atoms follow.", "cell_ang": [[10.728, 0.0, 0.0], [0.593, 10.854, 0.0], [0.0, 0.0, 25.0]], "atoms": ["Hf1 0.00 0.00 0.00", "N2 1.87 0.12 -1.35", "C3 -0.13 -3.09 0.62", "N4 -1.46 1.41 0.23", "Si5 1.04 0.57 -3.06", "N6 -0.46 -0.17 -2.32", "C 1.56 -0.58 2.69", "N 1.02 0.36 1.74", "C 1.36 1.72 2.11", "H 2.66 -0.54 2.72", "H 1.20 -0.37 3.71", "H 1.26 -1.60 2.44", "H 0.97 1.97 3.11", "H 0.93 2.44 1.40", "H 2.45 1.88 2.14", "C 2.37 -1.27 -1.26", "C 2.89 0.99 -0.72", "H 3.34 -1.37 -1.75", "H 2.51 -1.55 -0.20", "H 1.67 -1.98 -1.72", "H 2.52 2.00 -0.63", "H 3.82 1.00 -1.31", "H 3.13 0.60 0.27", "N -0.78 -1.86 0.21", "C -2.20 -2.08 -0.02", "H 0.95 -2.97 0.69", "H -0.32 -3.89 -0.11", "H -0.50 -3.44 1.59", "H -2.68 -1.16 -0.36", "H -2.36 -2.85 -0.78", "H -2.71 -2.41 0.90", "C -1.96 1.71 1.56", "C -2.21 2.13 -0.76", "H -1.42 1.15 2.32", "H -1.88 2.78 1.78", "H -3.03 1.44 1.64", "H -1.82 1.97 -1.76", "H -3.28 1.82 -0.74", "H -2.19 3.22 -0.58", "H -0.33 -1.16 -2.09", "Si -1.29 -0.08 -3.86", "N 1.66 2.25 -2.97", "N 1.83 -0.66 -4.15", "H -3.75 2.28 -2.52", "N -0.21 1.08 -4.44", "H 4.87 0.82 -3.24", "N 3.97 0.65 -3.65", "F 0.16 -3.67 -2.54", "H -3.34 -3.27 -3.02", "F -4.89 -1.07 -2.46", "N -0.83 -1.58 -4.59", "Si 3.07 2.07 -4.02", "F 0.16 4.04 -1.63", "N -4.08 2.51 -3.45", "F -2.39 5.29 -2.59", "N -0.90 3.60 -4.04", "Si 3.50 -0.69 -4.66", "N -2.97 0.20 -3.92", "N 2.17 1.93 -5.50", "Si 0.76 -1.55 -5.20", "Si 0.63 3.63 -3.10", "N -3.23 -2.62 -3.78", "Si -0.78 2.42 -5.34"]}, "run_times": ["the ground state of a slab in VASP, in PBEsol and then r²SCAN and then HSE06, with its answer to a field (132 atoms): 1,336 s on 16 vCPUs (AMD EPYC).", "a core hole of a slab in VASP, in PBEsol and then r²SCAN and then HSE06, 6 runs (132 atoms): 471 to 876 s each on 16 vCPUs (AMD EPYC, Intel Xeon)."]}